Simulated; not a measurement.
{"formula": "CaPt2Al3", "space_group": "C2/m", "property": "electric field gradients and quadrupole couplings", "method": {"name": "r²SCAN", "program": "dft", "known_error": "These runs use's own PAW data, which differ from the ground state's."}, "notes": ["The gradients are for atoms at rest. Vzz is the tensor's principal value of largest size. A coupling is the size of eQVzz/h, for the isotope's tabulated quadrupole moment Q (Stone, IAEA, INDC(NDS)-0833, 2021). A site's number counts its element's sites in the structure's order.", "Spin–orbit coupling is left out, which can move the gradients at and beside Pt. In our tests it moved some heavy elements' by next to nothing, and Bi's in Bi₂Se₃ by over half."], "caution": "Some of these results are doubtful; see the notes after them.", "values": {"sites": {"Ca": {"Vzz_1e21_V_per_m2": 2.16, "asymmetry": 0.04, "isotope": "43Ca", "quadrupole_coupling_size_MHz": 2.13, "highest_NQR_line_MHz": 0.457}, "Pt1": {"Vzz_1e21_V_per_m2": 13.5, "asymmetry": 0.46, "Vzz_axis": "at 76° to its shortest bond (to Al)"}, "Pt2": {"Vzz_1e21_V_per_m2": -24.2, "asymmetry": 0.52, "Vzz_axis": "towards a neighbouring Pt"}, "Al1": {"Vzz_1e21_V_per_m2": 1.04, "asymmetry": 0.3, "isotope": "27Al", "quadrupole_coupling_size_MHz": 3.67, "highest_NQR_line_MHz": 1.08}, "Al2": {"Vzz_1e21_V_per_m2": -0.77, "asymmetry": 0.67, "isotope": "27Al", "quadrupole_coupling_size_MHz": 2.73, "highest_NQR_line_MHz": 0.762}, "Al3": {"Vzz_1e21_V_per_m2": 5.0, "asymmetry": 0.01, "isotope": "27Al", "quadrupole_coupling_size_MHz": 17.7, "highest_NQR_line_MHz": 5.32}}}, "structure": {"cell": {"a": 14.474, "b": 4.199, "c": 8.242, "beta": 113.58}, "sites": [["Ca", "4i", 0.1451, 0, 0.0809], ["Pt", "4i", 0.1703, 0, 0.6364], ["Pt", "4i", 0.484, 0, 0.8281], ["Al", "4i", 0.0189, 0, 0.3447], ["Al", "4i", 0.3229, 0, 0.5546], ["Al", "4i", 0.3801, 0, 0.268]], "relaxed_in": "r²SCAN", "starting_structure": "a calculated one from the Alexandria database"}, "ground_state": {"method": "r²SCAN", "program": "dft", "energy_above_hull_meV_per_atom": 65, "magnetic_order": "none"}, "notes_on_the_results": {"notes": ["By Löwdin's projections in the DFT code, Pt1's d orbitals hold 9.05 electrons, and dxy + dx²−y² − (dxz + dyz)/2 − dz² is −0.07, with z along the axis of Vzz; Pt2's d orbitals hold 9.09 electrons, and dxy + dx²−y² − (dxz + dyz)/2 − dz² is +0.04, with z along the axis of Vzz. These counts move charge from anions to cations, so they compare only between sites with like neighbours, and to about 0.03 electron. A positive imbalance makes Vzz more positive, but uneven p orbitals, which aren't counted, often outweigh it.", "The gradient at Pt1 and Pt2 is what is left of large parts that cancel.", "At Ca, Al1, Al2 and Al3, a coarser mesh of k-points may change the gradient by up to a quarter, or by 0.04 × 10²¹ V/m² where it is small.", "We haven't compared a gradient at Pt1 and Pt2 with measurement, so the known error doesn't cover it.", "The remaining notes are on the crystal's structure and ground state.", "Another structure of this formula, one built by analogy with a form of CaPd₂Al₃, in space group P6/mmm, lies 41 meV per atom below the crystal."]}, "run_times": {"this_property": ["r²SCAN single point with electric field gradients (12 atoms, 864 k-points): 73 s on 4 vCPUs (Intel Xeon).", "r²SCAN single point with electric field gradients on a coarser k-mesh as a check (12 atoms, 441 k-points): 91 s on 4 vCPUs (Intel Xeon).", "r²SCAN single point (12 atoms, 441 k-points): 24 s on 16 vCPUs (Intel Xeon).", "Together these used 17 vCPU-minutes."]}}